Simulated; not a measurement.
{"formula": "Ba2(C3O3N3)(OCN)", "space_group": "P-1", "property": "quasiparticle band gap", "method": {"name": "G₀W₀ from r²SCAN, without phonons or spin–orbit coupling, but for the values that name the coupling", "program": "dft", "known_error": "In our tests on 25 oxides such as SnO₂, CaO and LaAlO₃, G₀W₀ from r²SCAN missed 12 measured band gaps by 0.4 eV on average, either way, and lay 0.3 above 13 edges of absorption."}, "notes": ["For the gap with spin–orbit coupling, each band edge is moved as the coupling moves it in r²SCAN.", "Excitons absorb light below this gap: by some tens of meV in a covalent semiconductor, by up to several tenths of an eV in an oxide, and by 1 to 4 eV where molecular ions or separate groups, such as NO₂⁻ or VO₄³⁻, hold them.", "The DFT code gives the quasiparticle levels, and our own scripts extrapolate them in plane waves and k-points and interpolate them onto a denser mesh of k-points.", "Coordinates of k are in the reciprocal axes of the conventional cell.", "The remaining notes are on the crystal's structure and ground state.", "A real form can lie above another if it is made at high pressure or temperature. DFT can also misrank two forms, as r²SCAN puts rutile above anatase, and hcp Co above bcc."], "caution": "Some of these results are doubtful; see the notes after them.", "structure": {"cell": {"a": 6.937, "b": 7.123, "c": 9.141, "alpha": 83.25, "beta": 76.47, "gamma": 61.22}, "sites": [["Ba", "2i", 0.1203, 0.1906, 0.1268], ["Ba", "2i", 0.2399, 0.2156, 0.6227], ["C", "2i", 0.2063, 0.756, 0.5086], ["C", "2i", 0.2271, 0.6935, 0.1537], ["C", "2i", 0.4019, 0.4278, 0.8505], ["C", "2i", 0.4416, 0.3498, 0.2349], ["O", "2i", 0.0345, 0.8471, 0.1361], ["O", "2i", 0.1012, 0.6571, 0.5556], ["O", "2i", 0.2299, 0.3941, 0.8734], ["O", "2i", 0.4526, 0.17, 0.285], ["N", "2i", 0.2366, 0.5074, 0.2138], ["N", "2i", 0.3023, 0.8568, 0.4616], ["N", "2i", 0.3743, 0.6213, 0.7944], ["N", "2i", 0.4055, 0.7314, 0.1167]], "relaxed_in": "r²SCAN", "starting_structure": "a measured one from the Crystallography Open Database"}, "values": {"band_gap_eV": 6.94, "gap_type": "indirect, but nearly direct", "valence_top_at": "Γ", "conduction_bottom_at": "near k = (0.26, 0.14, 0.14)", "least_direct_gap_eV": 6.99, "least_direct_gap_at": "Γ", "numerical_error_eV": 0.07, "quasiparticle_weight_at_valence_top": 0.79, "quasiparticle_weight_at_conduction_bottom": 0.83, "gap_between_the_same_states_in_r²SCAN_eV": 4.85, "gap_between_the_same_states_with_bare_exchange_eV": 13.0, "band_gap_with_spin_orbit_eV": 6.94, "least_direct_gap_with_spin_orbit_eV": 6.99}, "ground_state": {"method": "r²SCAN", "program": "dft", "energy_above_hull_meV_per_atom": 28, "band_gap_eV": 4.85, "magnetic_order": "none"}, "notes_on_the_results": {"notes": ["At their nearest, the two edges' k-points lie 0.24 Å⁻¹ apart.", "Other k-points, in another valley or along a flat band, lie so near an edge in energy that whether the gap is direct is too close to tell. Taken at face value, the valence band is 0.03 eV lower at a point near k = (0.17, −0.11, 0.17) than at Γ.", "On 18 k-points, with the screening and the empty bands cut off at 100 eV, G₀W₀'s gap is an unconverged 6.73 eV. Extrapolating the mesh, from 8 and 18 points, changes that by −0.01 eV. Extrapolating the basis, by runs with harder PAW files and cutoffs of up to 260 eV on a coarser mesh, and by a remainder that is fitted to higher cutoffs in small cells, changes it by +0.22 eV. An edge lies between the mesh's points, where the correction is interpolated. The numerical error is about ±0.07 eV, mostly from the basis.", "Spin–orbit coupling changes r²SCAN's gap by under 0.02 eV.", "The remaining notes are on the crystal's structure and ground state.", "The crystal lies 28 meV per atom above another structure of this formula, one from the Materials Project in space group R-3c."]}, "run_times": {"this_property": ["G₀W₀@r²SCAN quasiparticle energies with their ground state, 2 runs (28 atoms): 28 s (2×2×2 k-mesh, 954 bands, 100 eV screening cutoff) and 55 s (4 k-points, 1,932 bands, 165 eV screening cutoff) on 16 vCPUs (AMD EPYC).", "G₀W₀@r²SCAN quasiparticle energies with their ground state, 2 runs (28 atoms): 42 s (18 k-points, 954 bands, 100 eV screening cutoff) and 2.0 min (4 k-points, 3,744 bands, 260 eV screening cutoff) on 60 vCPUs (Intel Xeon).", "G₀W₀@r²SCAN quasiparticle energies with their ground state, 2 runs (28 atoms, 4 k-points): 31 s (954 bands, 100 eV screening cutoff) and 62 s (1,020 bands, 105 eV screening cutoff) on 4 vCPUs (AMD EPYC).", "r²SCAN single point with band energies, 2 runs (28 atoms, 40 k-points): 7 s (bands at 4 k-points) and 10 s (bands at 9 k-points) on 16 vCPUs (AMD EPYC).", "r²SCAN+SOC single point with band energies (28 atoms, 40 k-points, with a search for the band edges over many further k-points): 35 s on 16 vCPUs (AMD EPYC).", "Together these used 3.4 vCPU-hours."]}}